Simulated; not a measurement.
{"material": "amorphous SiO₂/largely crystalline HfO₂ with an oxide layer of 50% Pr and 50% Ti, at 3.6×10¹⁴ cations/cm²", "family": "thinner and thicker dipole layers between amorphous silica and largely crystalline hafnia", "design": {"dopant": "Pr", "codopant": "Ti", "share": 50, "cations": 4}, "added_cations_1e14_per_cm2": {"Pr": 1.81, "Ti": 1.81}, "method": "Learned potentials made this structure. NEP89 quenched the two films, and PET-MAD relaxed them, and then, with every mass set to 25 u, melted the middle of the stack at 5000 K, held it at 3200 K for 4.5 ps, cooled it to 1400 K in 9 ps and then to 100 K, and relaxed it. r²SCAN in our DFT code at 500 eV (PAW, Γ point, dipole correction) then relaxed it for up to 12 steps, towards 0.12 eV/Å. Atoms tagged 0 stayed where the potentials put them, and those tagged 2 moved as one body. The undoped stacks' and crystalline oxides' values were calculated beforehand in our DFT code, with the same PAW files. A threshold shift is the vacuum step of a blank, which is the same stack with a layer of HfO₂, less this stack's. The learned potential is poor for open 4f shells, so it melted La in place of Pr, and only the DFT relaxation tells the two apart. There Pr is trivalent, with its 4f electrons held in the core, so their levels are left out of the gap. The blank's layer has as many cations as this one. What HSE06 adds to the blank is taken from a blank with eight. No cell was tested for whether bonds still join the silica to the hafnia.", "check_against_measurements": "At this dose the method failed its check. With La, Al and Y, mean shifts from the blank were 0.165 V off, where predicting no shift gives 0.166, though the three came out in the measured order. From the stack with no layer, which wasn't the check's zero, they were 0.05 V off. The measured values were interpolated or scaled from other doses, and the other elements and quantities are unchecked at this one. No measured shift was compared for Pr. Measured with Ti alone, in other stacks: about +0.25 V for 1 nm of its oxide (Maeng et al., Applied Physics Letters 96, 082905, 2010).", "limits": "There is no silicon channel, gate metal or fixed charge, and the layer was put at the interface by hand. The potentials have no explicit long-range electrostatics. PET-MAD's energies favour large dipoles more than r²SCAN's do, so it probably exaggerates differences between layers. The slab's free faces can set its gap. The melt's height is fixed by an assumed volume for each oxide, which the added thickness mostly repeats.", "note": "This is one small glass. Its step scatters from glass to glass by 0.6 to 1.2 V, depending on the layer, so only the mean of many is a prediction. A state's shares are as our DFT code divides it among the atoms, and another division would give other shares.", "caution": "Some of these results are doubtful; see the notes after them.", "zero_of_the_shifts": "The blank only adds HfO₂ to HfO₂, which should shift nothing, yet its vacuum step lies 0.21 ± 0.05 V from that of the stack with no layer, for an unknown cause. So the zero of these shifts is unsure by about that much, and those from the blank were mostly more negative than the measured ones.", "threshold_shift_of_all_cells_V": {"mean": -0.266, "standard_error": 0.067, "cells": 128, "mean_from_the_stack_with_no_layer": -0.053}, "r2SCAN": {"vacuum_step_hafnia_less_silica_eV": 0.444, "slab_gap_eV": 3.093, "highest_filled_state_shares": {"O": 0.95, "Si": 0.01, "Hf": 0.03, "Pr": 0.01, "Ti": 0.01}, "lowest_empty_state_shares": {"O": 0.54, "Si": 0.44, "Hf": 0.0, "Pr": 0.0, "Ti": 0.01}, "threshold_shift_V": -1.402, "largest_force_left_eV_per_angstrom": 0.092, "dopants": {"Pr": {"effective_coordination_number": 5.75, "oxygen_bond_angstrom": 2.425, "share_of_its_oxygens_on_Si": 0.54, "share_of_its_oxygens_on_Hf": 0.77}, "Ti": {"effective_coordination_number": 4.5, "oxygen_bond_angstrom": 1.901, "share_of_its_oxygens_on_Si": 0.5, "share_of_its_oxygens_on_Hf": 0.6}}, "Si_O_Si_bridges": 40, "oxygens_on_one_Si": 16, "O_O_bonds": 0}, "structure_from_the_learned_potentials": {"cell_angstrom": [10.5, 10.5, 28.0], "elements": "O O O Si O O Si Si O O O O O O Si O O Si Si O O O Si O O Si Si Si Si O O O Si Si O O O O O O O O O Si O Si O O O O O O Si Si Si O Si O Si O Si O O Si O Si Si O O O O O O O Hf O O O Hf O O O Hf O O O O Hf Hf Hf O Hf Hf Hf O Hf Hf O Hf O Hf Hf O O O Hf Hf O O O O O Hf O O O Hf O O O Hf Hf O Hf O Hf Hf O O O O O O O O O Hf O O O O O O O Pr Ti Ti O O O Pr O O O O", "tags": "00101011101100111000011000001111010101111000110011001100011111110000110021212221121112122211212111211121221221111212221222212111111222112222121211111111111", "positions_angstrom": [[1.993, 1.491, 8.922], [4.124, 2.274, 7.525], [1.919, 6.396, 15.693], [9.264, 4.665, 6.0], [8.009, 0.722, 10.401], [5.684, 2.677, 5.493], [5.608, 9.197, 9.001], [4.767, 3.339, 15.39], [4.567, 6.002, 13.045], [8.797, 4.752, 7.555], [7.49, 6.404, 10.754], [0.955, 5.608, 9.398], [2.145, 7.383, 7.985], [10.11, 0.345, 8.677], [6.285, 6.209, 9.729], [9.699, 7.072, 11.882], [5.608, 4.864, 15.454], [0.971, 0.713, 7.914], [4.201, 2.12, 5.919], [4.209, 0.537, 5.557], [8.827, 8.846, 6.01], [2.516, 5.699, 11.444], [8.756, 10.287, 9.346], [0.707, 1.694, 6.632], [6.186, 9.282, 5.99], [2.077, 8.446, 6.752], [9.853, 7.606, 6.32], [4.667, 9.713, 6.378], [4.906, 9.223, 11.89], [0.915, 8.153, 10.209], [0.712, 3.7, 11.027], [6.754, 1.867, 12.358], [0.854, 7.152, 8.95], [9.63, 3.482, 11.203], [7.365, 2.613, 7.624], [8.939, 4.613, 12.144], [4.688, 10.034, 7.966], [3.781, 8.095, 11.538], [9.043, 8.973, 10.222], [0.14, 9.429, 12.491], [0.892, 8.81, 15.284], [10.065, 7.369, 7.946], [2.804, 2.816, 5.346], [7.881, 3.848, 8.542], [5.362, 9.849, 10.392], [8.132, 1.128, 12.008], [1.689, 9.894, 7.357], [1.978, 3.761, 7.623], [6.402, 2.682, 15.079], [4.857, 6.018, 10.395], [3.549, 8.567, 6.077], [7.71, 10.076, 8.013], [0.95, 7.586, 16.347], [1.845, 4.676, 10.398], [2.926, 2.761, 8.492], [8.186, 3.61, 5.327], [1.425, 3.113, 6.238], [6.102, 7.687, 8.846], [8.394, 6.155, 12.078], [4.46, 10.471, 12.795], [3.934, 6.459, 11.671], [9.431, 2.114, 12.02], [6.266, 8.547, 12.378], [10.216, 8.469, 11.276], [9.304, 6.249, 5.584], [7.235, 2.443, 6.002], [7.643, 9.903, 6.403], [7.726, 0.898, 5.711], [8.767, 3.431, 9.813], [3.064, 3.71, 9.809], [0.268, 4.088, 5.667], [0.856, 7.983, 5.769], [8.314, 4.882, 22.62], [5.969, 7.38, 15.54], [1.769, 3.129, 22.244], [4.286, 4.919, 19.049], [8.311, 1.383, 22.616], [0.298, 10.13, 20.859], [9.684, 8.379, 21.145], [3.938, 9.868, 16.835], [8.916, 8.416, 14.678], [0.296, 3.131, 20.857], [8.733, 6.606, 18.287], [7.668, 6.325, 13.484], [9.436, 8.402, 19.005], [3.021, 10.137, 20.661], [3.294, 4.3, 15.018], [1.77, 10.13, 22.246], [1.77, 6.629, 22.24], [7.021, 6.63, 22.248], [6.81, 9.758, 17.964], [3.151, 3.189, 18.42], [4.436, 8.382, 21.142], [5.488, 8.566, 17.175], [3.064, 8.382, 22.612], [8.655, 10.119, 18.352], [0.142, 1.441, 16.537], [9.313, 1.453, 18.968], [7.017, 3.129, 22.245], [6.725, 6.981, 18.142], [7.042, 8.3, 14.183], [2.873, 10.087, 18.496], [0.621, 1.381, 22.672], [1.772, 8.041, 17.742], [3.064, 4.879, 22.611], [9.684, 1.38, 21.145], [4.059, 6.39, 14.948], [5.873, 8.384, 22.673], [5.546, 3.129, 20.854], [9.538, 4.912, 19.058], [9.061, 2.687, 16.632], [8.304, 0.067, 13.24], [5.901, 5.16, 17.502], [3.023, 6.632, 20.656], [4.18, 1.922, 14.665], [5.548, 6.632, 20.858], [4.431, 1.379, 21.145], [0.623, 4.883, 22.67], [10.049, 6.922, 16.795], [8.272, 10.13, 20.661], [7.019, 10.13, 22.245], [9.682, 4.88, 21.145], [8.314, 8.38, 22.618], [5.916, 1.055, 14.004], [0.623, 8.377, 22.671], [2.944, 6.572, 18.559], [8.461, 3.318, 18.445], [9.321, 10.382, 16.511], [3.8, 1.341, 18.981], [6.592, 3.628, 18.55], [7.958, 5.09, 17.002], [8.271, 6.63, 20.662], [0.298, 6.63, 20.851], [5.872, 4.88, 22.669], [6.201, 9.927, 15.104], [1.805, 2.728, 16.912], [4.435, 4.88, 21.14], [5.87, 1.38, 22.671], [3.017, 3.126, 20.658], [3.063, 1.382, 22.62], [1.936, 4.948, 17.959], [8.268, 3.134, 20.661], [4.173, 8.388, 18.995], [5.55, 10.131, 20.852], [8.29, 4.244, 14.902], [1.651, 4.448, 15.963], [9.963, 9.779, 14.264], [6.633, 4.874, 8.874], [4.281, 6.604, 17.092], [3.597, 8.204, 14.46], [2.847, 10.219, 14.707], [1.222, 0.329, 17.838], [0.206, 4.135, 15.084], [0.548, 0.831, 14.698], [4.543, 3.297, 17.028]]}, "structure_after_r2SCAN": {"cell_angstrom": [10.5, 10.5, 28.0], "elements": "O O O Si O O Si Si O O O O O O Si O O Si Si O O O Si O O Si Si Si Si O O O Si Si O O O O O O O O O Si O Si O O O O O O Si Si Si O Si O Si O Si O O Si O Si Si O O O O O O O Hf O O O Hf O O O Hf O O O O Hf Hf Hf O Hf Hf Hf O Hf Hf O Hf O Hf Hf O O O Hf Hf O O O O O Hf O O O Hf O O O Hf Hf O Hf O Hf Hf O O O O O O O O O Hf O O O O O O O Pr Ti Ti O O O Pr O O O O", "tags": "00101011101100111000011000001111010101111000110011001100011111110000110021212221121112122211212111211121221221111212221222212111111222112222121211111111111", "positions_angstrom": [[1.993, 1.491, 8.922], [4.124, 2.274, 7.525], [1.727, 6.427, 15.572], [9.264, 4.665, 6.0], [7.978, 0.736, 10.363], [5.684, 2.677, 5.493], [5.55, 9.187, 9.031], [4.554, 3.364, 15.25], [4.551, 6.034, 12.969], [8.797, 4.752, 7.555], [7.45, 6.407, 10.734], [0.943, 5.599, 9.373], [2.145, 7.383, 7.985], [10.11, 0.345, 8.677], [6.252, 6.196, 9.71], [9.666, 7.053, 11.855], [5.418, 4.879, 15.334], [0.971, 0.713, 7.914], [4.201, 2.12, 5.919], [4.209, 0.537, 5.557], [8.827, 8.846, 6.01], [2.472, 5.695, 11.431], [8.747, 10.287, 9.339], [0.707, 1.694, 6.632], [6.186, 9.282, 5.99], [2.077, 8.446, 6.752], [9.853, 7.606, 6.32], [4.667, 9.713, 6.378], [4.774, 9.229, 11.844], [0.891, 8.149, 10.208], [0.666, 3.706, 11.033], [6.677, 1.9, 12.283], [0.854, 7.152, 8.95], [9.585, 3.481, 11.22], [7.365, 2.613, 7.624], [8.862, 4.608, 12.139], [4.688, 10.034, 7.966], [3.716, 8.082, 11.374], [9.02, 8.968, 10.207], [0.075, 9.435, 12.481], [0.743, 8.836, 15.224], [10.065, 7.369, 7.946], [2.804, 2.816, 5.346], [7.881, 3.848, 8.542], [5.293, 9.901, 10.383], [8.052, 1.14, 11.97], [1.689, 9.894, 7.357], [1.978, 3.761, 7.623], [6.194, 2.693, 14.968], [4.811, 5.97, 10.33], [3.549, 8.567, 6.077], [7.71, 10.076, 8.013], [0.759, 7.59, 16.265], [1.808, 4.665, 10.396], [2.926, 2.761, 8.492], [8.186, 3.61, 5.327], [1.425, 3.113, 6.238], [6.059, 7.69, 8.852], [8.346, 6.162, 12.063], [4.277, 10.486, 12.709], [3.897, 6.458, 11.6], [9.367, 2.108, 12.017], [6.14, 8.568, 12.324], [10.186, 8.463, 11.275], [9.304, 6.249, 5.584], [7.235, 2.443, 6.002], [7.643, 9.903, 6.403], [7.726, 0.898, 5.711], [8.762, 3.429, 9.805], [3.033, 3.703, 9.813], [0.268, 4.088, 5.667], [0.856, 7.983, 5.769], [8.099, 4.913, 22.494], [5.769, 7.417, 15.448], [1.555, 3.16, 22.118], [4.081, 4.94, 18.92], [8.097, 1.414, 22.49], [0.083, 10.162, 20.733], [9.47, 8.411, 21.02], [3.72, 9.86, 16.698], [8.759, 8.428, 14.639], [0.081, 3.163, 20.731], [8.519, 6.628, 18.183], [7.58, 6.348, 13.443], [9.208, 8.431, 18.879], [2.806, 10.168, 20.535], [3.103, 4.325, 14.851], [1.556, 10.162, 22.121], [1.556, 6.66, 22.114], [6.806, 6.661, 22.122], [6.596, 9.809, 17.841], [2.941, 3.221, 18.295], [4.222, 8.413, 21.017], [5.288, 8.57, 17.111], [2.85, 8.413, 22.487], [8.436, 10.149, 18.252], [-0.058, 1.47, 16.469], [9.127, 1.484, 18.822], [6.802, 3.161, 22.119], [6.507, 7.001, 18.037], [6.889, 8.32, 14.132], [2.689, 10.125, 18.384], [0.407, 1.412, 22.547], [1.567, 8.045, 17.654], [2.85, 4.911, 22.485], [9.469, 1.412, 21.019], [3.864, 6.442, 14.833], [5.658, 8.415, 22.547], [5.332, 3.16, 20.729], [9.325, 4.934, 18.931], [8.858, 2.719, 16.496], [8.196, 0.063, 13.174], [5.685, 5.166, 17.379], [2.808, 6.663, 20.531], [3.986, 1.928, 14.539], [5.334, 6.663, 20.732], [4.217, 1.411, 21.019], [0.409, 4.914, 22.544], [9.854, 6.936, 16.701], [8.057, 10.162, 20.536], [6.805, 10.162, 22.119], [9.468, 4.912, 21.02], [8.1, 8.412, 22.492], [5.748, 1.077, 13.885], [0.409, 8.409, 22.545], [2.744, 6.587, 18.446], [8.244, 3.343, 18.318], [9.142, 10.392, 16.404], [3.602, 1.377, 18.841], [6.371, 3.606, 18.393], [7.739, 5.118, 16.898], [8.056, 6.662, 20.536], [0.084, 6.661, 20.725], [5.657, 4.911, 22.544], [6.052, 9.971, 14.976], [1.585, 2.771, 16.782], [4.221, 4.911, 21.015], [5.656, 1.411, 22.545], [2.803, 3.157, 20.532], [2.848, 1.413, 22.495], [1.737, 4.978, 17.821], [8.054, 3.165, 20.535], [3.98, 8.408, 18.868], [5.336, 10.163, 20.726], [8.051, 4.249, 14.81], [1.452, 4.476, 15.816], [9.824, 9.784, 14.264], [6.63, 4.877, 8.84], [4.072, 6.618, 16.961], [3.423, 8.209, 14.226], [2.674, 10.269, 14.615], [1.043, 0.354, 17.731], [-0.007, 4.211, 14.954], [0.421, 0.856, 14.651], [4.309, 3.33, 16.884]]}, "notes_on_the_results": {"known_limit": "Where our DFT code holds a lanthanide's 4f shell in the core, it uses pslibrary's PAW files with an added f projector. That projector was set by agreement with VASP, so a repeat in VASP isn't wholly independent. "}, "run_times": ["melt and quench of 2 cells with the learned potential PET-MAD, 64 runs (155 atoms): 2,982 to 7,378 s each on 4 vCPUs (AMD EPYC, Intel Xeon).", "r²SCAN relaxation in our DFT code, 128 runs (155 atoms): 131 to 1,157 s each on 16 vCPUs (AMD EPYC, Intel Xeon).", "HSE06 single point in our DFT code, 4 runs (155 atoms): 582 to 663 s each on 16 vCPUs (AMD EPYC)."]}